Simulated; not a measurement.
{"series": "Crystals of M2(C6H15NSi)2(NMe2)4 (C6H15NSi is CC[Si]([N-2])(CC)CC; NMe2 is C[N-]C)", "what_changes": "the metal M, or the crystal's form", "about": "These values are gathered from the members' own records, and the series may have further members that aren't given here. A pair of members is compared in the methods that have both. The methods disagree on it if two put it in opposite orders, each by more than any stated margin, and it's otherwise too close to tell if one is within that margin. Signs are counted likewise. A percentage is null where the mean size is within the margin. Agreement between methods doesn't show that they're right.", "quantities": [{"quantity": "the static energy of sublimation, in kJ/mol", "methods_and_checks": ["Plane-wave PAW DFT in VASP 6.6.1, at 520 eV, without spin–orbit coupling. rev-vdW-DF2 relaxed the crystal, with its cell and in its starting symmetry unless a mode at Γ proved clearly unstable, and the free molecule. r²SCAN-D4, r²SCAN+rVV10 and, in all but the dearest crystals, PBE0-D4 are single points on those structures. The compound is taken to stay this crystal and to evaporate whole: melting, other crystal forms, the loss of a ligand and decomposition weren't calculated, so a value doesn't show that it can be sublimed. In a check against measurements, rev-vdW-DF2 met our marks for enthalpies and temperatures, but missed our mark for changes between like compounds. They're mostly halides, carbonyls, cyclopentadienyls and β-diketonates, with no amide or alkoxide. Some vibrations, single points and gases' shapes were redone after its first scores. On 69 measured crystals the enthalpy's mean error was 13% in rev-vdW-DF2, 13% in r²SCAN-D4, 19% in r²SCAN+rVV10 and 11% in PBE0-D4, with biases of +8%, +3%, +17% and +3%. Part of that is the measurements', as two of one compound differ by 13% on average, in the 39 that have several. In rev-vdW-DF2 the change between 92 like pairs was off by 14 kJ/mol (81% of its mean size), with the right sign in 40 of the 53 changes of 10 kJ/mol or more. On 29, the kelvins at which a measured pressure is reached were off by 8%, 12%, 8% and 12%, in that order of methods, and the pressures by a mean 1.0, 1.6, 1.0 and 1.7 powers of ten. For the 16 metal-organics, hypothetical packings included, log10 of the calculated pressure over the measured one averaged +1.2, +1.9, +0.1 and +2.4, and 9 M(acac)3's entropies of sublimation were 12 to 20% too high, which r²SCAN+rVV10's high enthalpies offset. Hypothetical packings were off by 24% in 25 enthalpies and 15% in 6 temperatures, in rev-vdW-DF2. The worst temperature, ZrBr4's, was off by -44%."], "members": [{"member": "Ti2(C6H15NSi)2(NMe2)4 in P2_1/c, COD 4327002", "rev-vdW-DF2": 150.9, "r²SCAN-D4": 130.9, "r²SCAN+rVV10": 152.8, "PBE0-D4": 121.1}, {"member": "Zr2(C6H15NSi)2(NMe2)4 in P2_1/c, hypothetical, packed as its analogue in COD 4327002", "rev-vdW-DF2": 147.1, "r²SCAN-D4": 127.4, "r²SCAN+rVV10": 149.8, "PBE0-D4": 119.0}, {"member": "Hf2(C6H15NSi)2(NMe2)4 in P2_1/c, hypothetical, packed as its analogue in COD 4327002", "note": "Free Hf2(C6H15NSi)2(NMe2)4 has 2 modes under 15 cm⁻¹ in size. Unless it's only a group's turning, such a mode swings too far in the harmonic model, and each may overstate the pressure two to four times.", "rev-vdW-DF2": 155.2, "r²SCAN-D4": 135.1, "r²SCAN+rVV10": 159.3, "PBE0-D4": 125.3}], "agreement": {"margin": 2.0, "all methods": {"on_each_member's_sign": {"agree": 3, "disagree": 0}, "on_each_pair's_order": {"agree": 3, "disagree": 0}}, "r²SCAN-D4 against rev-vdW-DF2": {"on_each_member's_sign": {"agree": 3, "disagree": 0}, "on_each_pair's_order": {"agree": 3, "disagree": 0}, "mean_difference": -19.9, "mean_absolute_difference_as_percent_of_the_mean_size": 13.2, "mean_absolute_difference_in_changes_between_members_as_percent_of_their_mean_size": 4.9}, "r²SCAN+rVV10 against rev-vdW-DF2": {"on_each_member's_sign": {"agree": 3, "disagree": 0}, "on_each_pair's_order": {"agree": 3, "disagree": 0}, "mean_difference": 2.9, "mean_absolute_difference_as_percent_of_the_mean_size": 1.9, "mean_absolute_difference_in_changes_between_members_as_percent_of_their_mean_size": 27.2}, "PBE0-D4 against rev-vdW-DF2": {"on_each_member's_sign": {"agree": 3, "disagree": 0}, "on_each_pair's_order": {"agree": 3, "disagree": 0}, "mean_difference": -29.3, "mean_absolute_difference_as_percent_of_the_mean_size": 19.4, "mean_absolute_difference_in_changes_between_members_as_percent_of_their_mean_size": 22.2}}}, {"quantity": "the temperature at which the crystal's vapour pressure is 133 Pa, in K", "methods_and_checks": ["Plane-wave PAW DFT in VASP 6.6.1, at 520 eV, without spin–orbit coupling. rev-vdW-DF2 relaxed the crystal, with its cell and in its starting symmetry unless a mode at Γ proved clearly unstable, and the free molecule. r²SCAN-D4, r²SCAN+rVV10 and, in all but the dearest crystals, PBE0-D4 are single points on those structures. The compound is taken to stay this crystal and to evaporate whole: melting, other crystal forms, the loss of a ligand and decomposition weren't calculated, so a value doesn't show that it can be sublimed. Every method shares rev-vdW-DF2's harmonic vibrations. The crystal has no thermal expansion or disorder, which overstates the entropy of sublimation and the pressure. The gas is ideal, with one conformer and any mirror image. Above its melting point the real pressure is the liquid's, which is lower. In a check against measurements, rev-vdW-DF2 met our marks for enthalpies and temperatures, but missed our mark for changes between like compounds. They're mostly halides, carbonyls, cyclopentadienyls and β-diketonates, with no amide or alkoxide. Some vibrations, single points and gases' shapes were redone after its first scores. On 69 measured crystals the enthalpy's mean error was 13% in rev-vdW-DF2, 13% in r²SCAN-D4, 19% in r²SCAN+rVV10 and 11% in PBE0-D4, with biases of +8%, +3%, +17% and +3%. Part of that is the measurements', as two of one compound differ by 13% on average, in the 39 that have several. In rev-vdW-DF2 the change between 92 like pairs was off by 14 kJ/mol (81% of its mean size), with the right sign in 40 of the 53 changes of 10 kJ/mol or more. On 29, the kelvins at which a measured pressure is reached were off by 8%, 12%, 8% and 12%, in that order of methods, and the pressures by a mean 1.0, 1.6, 1.0 and 1.7 powers of ten. For the 16 metal-organics, hypothetical packings included, log10 of the calculated pressure over the measured one averaged +1.2, +1.9, +0.1 and +2.4, and 9 M(acac)3's entropies of sublimation were 12 to 20% too high, which r²SCAN+rVV10's high enthalpies offset. Hypothetical packings were off by 24% in 25 enthalpies and 15% in 6 temperatures, in rev-vdW-DF2. The worst temperature, ZrBr4's, was off by -44%."], "members": [{"member": "Ti2(C6H15NSi)2(NMe2)4 in P2_1/c, COD 4327002", "rev-vdW-DF2": 524.0, "r²SCAN-D4": 452.0, "r²SCAN+rVV10": 531.0, "PBE0-D4": 418.0}, {"member": "Zr2(C6H15NSi)2(NMe2)4 in P2_1/c, hypothetical, packed as its analogue in COD 4327002", "rev-vdW-DF2": 466.0, "r²SCAN-D4": 402.0, "r²SCAN+rVV10": 475.0, "PBE0-D4": 375.0}, {"member": "Hf2(C6H15NSi)2(NMe2)4 in P2_1/c, hypothetical, packed as its analogue in COD 4327002", "note": "Free Hf2(C6H15NSi)2(NMe2)4 has 2 modes under 15 cm⁻¹ in size. Unless it's only a group's turning, such a mode swings too far in the harmonic model, and each may overstate the pressure two to four times.", "rev-vdW-DF2": 441.0, "r²SCAN-D4": 382.0, "r²SCAN+rVV10": 453.0, "PBE0-D4": 354.0}], "agreement": {"margin": 5.0, "all methods": {"on_each_member's_sign": {"agree": 3, "disagree": 0}, "on_each_pair's_order": {"agree": 3, "disagree": 0}}, "r²SCAN-D4 against rev-vdW-DF2": {"on_each_member's_sign": {"agree": 3, "disagree": 0}, "on_each_pair's_order": {"agree": 3, "disagree": 0}, "mean_difference": -65.0, "mean_absolute_difference_as_percent_of_the_mean_size": 13.6, "mean_absolute_difference_in_changes_between_members_as_percent_of_their_mean_size": 15.7}, "r²SCAN+rVV10 against rev-vdW-DF2": {"on_each_member's_sign": {"agree": 3, "disagree": 0}, "on_each_pair's_order": {"agree": 3, "disagree": 0}, "mean_difference": 9.33, "mean_absolute_difference_as_percent_of_the_mean_size": 2.0, "mean_absolute_difference_in_changes_between_members_as_percent_of_their_mean_size": 6.0}, "PBE0-D4 against rev-vdW-DF2": {"on_each_member's_sign": {"agree": 3, "disagree": 0}, "on_each_pair's_order": {"agree": 3, "disagree": 0}, "mean_difference": -94.7, "mean_absolute_difference_as_percent_of_the_mean_size": 19.8, "mean_absolute_difference_in_changes_between_members_as_percent_of_their_mean_size": 22.9}}}]}